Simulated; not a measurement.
{"formula": "Ba3GaSb3", "space_group": "Pnma", "property": "Mössbauer parameters", "of": {"nucleus": "121Sb"}, "method": {"name": "r²SCAN+rVV10", "program": "dft", "known_error": "In our tests its isomer shifts missed 16 measured ones by 0.5 mm/s on average, and its quadrupole couplings missed 83 measured ones of various elements, three of them Sb's, by 10% in the median."}, "notes": ["The parameters are for atoms at rest. Velocities are for the γ ray of 37.13 keV. The coupling is eQVzz, for the ground level's tabulated quadrupole moment Q of −543 mb (Stone, IAEA, INDC(NDS)-0833, 2021). A site's number counts its element's sites in the structure's order.", "The isomer shift is against InSb, from the density at the nucleus by a straight line that is fitted to the measured shifts of 16 sites. In our tests that line put InSb itself at +0.47 mm/s, and not at zero. How well it ranks similar crystals hasn't been tested.", "Spin–orbit coupling is left out, which can move the gradients at and beside Sb. In our tests it moved some heavy elements' by next to nothing, and Bi's in Bi₂Se₃ by over half.", "Where the asymmetry is near 1, the signs and Vzz's axis say little.", "The remaining notes are on the crystal's structure and ground state.", "A crystal with this formula and space group has been made, but this one began from another, predicted structure, and needn't have the same arrangement of atoms.", "The ground state's band edges weren't searched for again with spin–orbit coupling, so its gap with that may be too wide. The ground state's two gaps alone don't show whether spin–orbit coupling has inverted the bands."], "caution": "The crystal's structure or ground state is in some doubt; see the notes after the results.", "structure": {"cell": {"a": 14.234, "b": 4.867, "c": 15.192}, "sites": [["Ba", "4c", 0.0731, 0.25, 0.1083], ["Ba", "4c", 0.2762, 0.25, 0.2828], ["Ba", "4c", 0.3635, 0.25, -0.0128], ["Ga", "4c", 0.0686, 0.25, 0.7048], ["Sb", "4c", 0.0295, 0.25, 0.341], ["Sb", "4c", 0.0998, 0.25, 0.8832], ["Sb", "4c", 0.2371, 0.25, 0.6173]], "relaxed_in": "r²SCAN+rVV10", "starting_structure": "a guess, made by putting other elements into a known structure and scaling its cell"}, "values": {"sites": {"Sb1": {"isomer_shift_mm_per_s": 0.56, "quadrupole_coupling_mm_per_s": 12.17, "Vzz_1e21_V_per_m2": -27.8, "asymmetry": 0.96, "Vzz_axis": "at 90° to its shortest bond (to Ga)"}, "Sb2": {"isomer_shift_mm_per_s": 0.65, "quadrupole_coupling_mm_per_s": -14.15, "Vzz_1e21_V_per_m2": 32.3, "asymmetry": 0.29, "Vzz_axis": "towards a neighbouring Ga"}, "Sb3": {"isomer_shift_mm_per_s": 0.66, "quadrupole_coupling_mm_per_s": -13.21, "Vzz_1e21_V_per_m2": 30.1, "asymmetry": 0.11, "Vzz_axis": "towards a neighbouring Ga"}}, "mean_isomer_shift_mm_per_s": 0.62}, "ground_state": {"method": "r²SCAN+rVV10", "program": "dft", "energy_above_hull_meV_per_atom": 54, "magnetic_order": "none"}, "notes_on_the_results": {"notes": ["By Löwdin's projections, Sb1's valence shell holds 1.52 s and 3.75 p electrons, of which the p orbital along the axis of Vzz holds 1.44 electrons, and the two across it 1.16 each on average; Sb2's valence shell holds 1.51 s and 3.83 p electrons, of which the p orbital along the axis of Vzz holds 1.06 electrons, and the two across it 1.39 each on average; Sb3's valence shell holds 1.52 s and 3.82 p electrons, of which the p orbital along the axis of Vzz holds 1.06 electrons, and the two across it 1.38 each on average. These counts move charge from anions to cations, so they compare only between sites with like neighbours, and to about 0.03 electron. In our tests such counts followed large changes of a gradient, but not always those of about 10%. In a few test crystals an s electron was worth about −19 mm/s of shift, and a p electron +1.", "The remaining notes are on the crystal's structure and ground state.", "The crystal lies 54 meV per atom above another structure of this formula, one from the Materials Project in space group Pnma too but with its atoms arranged differently.", "In r²SCAN+rVV10, a gap as narrow as this crystal's is often half the real one, or less."]}, "run_times": {"this_property": ["r²SCAN+rVV10 single point with electric field gradients, 2 runs (28 atoms): 34 s (48 k-points) and 70 s (108 k-points) on 16 vCPUs (Intel Xeon).", "r²SCAN+rVV10 single point (28 atoms, 90 k-points): 37 s on 16 vCPUs (AMD EPYC).", "Together these used 38 vCPU-minutes."]}}